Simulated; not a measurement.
{"formula": "MgV2O4", "space_group": "P1", "property": "effective masses", "method": {"name": "r²SCAN+U without spin–orbit coupling or phonons, as the bare bands' conductivity masses, averaged over each edge's carriers at 300 K", "program": "The DFT code and BoltzTraP2 26.3.1"}, "notes": ["A carrier's mass is the harmonic mean over directions.", "The distance to the next band is the least at one k-point, among the states within 0.1 eV of the edge.", "A density-of-states mass is that of one band with both spins which would hold as many carriers.", "The moments are held in their order, which a real crystal may have lost at 300 K. Another order, even of nearly the same energy, can halve or double a heavy mass.", "Values are capped at 50 mₑ. A heavier mass is only rough, and the interpolation's noise can make it far too light.", "These masses can depend strongly on the U, and with the same U two codes differed by a quarter in one of our tests. Real carriers in such a crystal may hop as small polarons, which are left out.", "Coordinates of k are in the reciprocal axes of the conventional cell.", "The remaining notes are on the crystal's structure and ground state.", "In our tests on oxides, the gap in r²SCAN with a U missed measured ones by 0.5 eV on average, and was about as often too wide as too narrow.", "r²SCAN+U can choose the wrong magnetic order, or give one to a crystal that really has none.", "With a U, an order of the d orbitals can distort a crystal far more than it really does."], "caution": "Some of these results are doubtful; see the notes after them.", "structure": {"cell": {"a": 5.936, "b": 5.938, "c": 14.663, "alpha": 89.62, "beta": 89.63, "gamma": 60.23}, "sites": [["Mg", "1a", 0, 0, 0], ["Mg", "1a", 0.0009, 0.9966, 0.6225], ["Mg", "1a", 0.3263, 0.3366, 0.3339], ["Mg", "1a", 0.3336, 0.3321, 0.7061], ["Mg", "1a", 0.6656, 0.6669, 0.0425], ["Mg", "1a", 0.9971, 0.0018, 0.3767], ["V", "1a", 0.0016, 0.4945, 0.4982], ["V", "1a", 0.1608, 0.1657, 0.1652], ["V", "1a", 0.1618, 0.674, 0.1643], ["V", "1a", 0.3332, 0.3332, 0.9561], ["V", "1a", 0.3358, 0.8324, 0.8313], ["V", "1a", 0.4983, 0.0007, 0.4984], ["V", "1a", 0.4982, 0.4945, 0.4976], ["V", "1a", 0.6632, 0.67, 0.2885], ["V", "1a", 0.669, 0.1668, 0.1649], ["V", "1a", 0.6689, 0.6633, 0.6643], ["V", "1a", 0.8309, 0.832, 0.8311], ["V", "1a", 0.8327, 0.334, 0.8311], ["O", "1a", 0.0133, 0.4995, 0.2447], ["O", "1a", 0.1546, 0.6839, 0.9096], ["O", "1a", 0.1663, 0.1513, 0.9108], ["O", "1a", 0.1697, 0.1847, 0.4213], ["O", "1a", 0.1769, 0.6449, 0.424], ["O", "1a", 0.3082, 0.8395, 0.0869], ["O", "1a", 0.3297, 0.331, 0.0865], ["O", "1a", 0.3377, 0.3183, 0.574], ["O", "1a", 0.3648, 0.8124, 0.5792], ["O", "1a", 0.4847, 0.0226, 0.2427], ["O", "1a", 0.4873, 0.4929, 0.2429], ["O", "1a", 0.5038, 0.5208, 0.7517], ["O", "1a", 0.515, 0.9752, 0.7546], ["O", "1a", 0.6377, 0.1805, 0.4215], ["O", "1a", 0.6605, 0.6755, 0.4189], ["O", "1a", 0.6738, 0.6602, 0.906], ["O", "1a", 0.6847, 0.1625, 0.9118], ["O", "1a", 0.8172, 0.3547, 0.5765], ["O", "1a", 0.8278, 0.8074, 0.5808], ["O", "1a", 0.8424, 0.8468, 0.0892], ["O", "1a", 0.846, 0.3083, 0.0886], ["O", "1a", 0.9719, 0.5054, 0.7505], ["O", "1a", 0.994, 0.0031, 0.7587], ["O", "1a", 0.9982, 0.006, 0.2416]], "relaxed_in": "r²SCAN+U (U = 1 eV on V)", "starting_structure": "a calculated one from the Materials Project"}, "values": {"electron_mass_mₑ": 4.6, "electron_masses_by_direction_mₑ": {"at 5° from b": 2.0, "at 5° from the normal to the bc plane": 7.1, "along c": "over 50"}, "electron_density_of_states_mass_mₑ": 3.0, "effective_density_of_conduction_states_at_300_K_per_cm3": 1.3e+20, "conduction_bottom_at": "Γ", "distance_to_the_next_conduction_band_of_its_spin_eV": 0.16, "distance_to_the_conduction_bottom_of_the_other_spin_eV": 0.08, "hole_mass_mₑ": 12, "hole_masses_by_direction_mₑ": {"at 10° from the normal to the bc plane": 5.2, "at 10° from b": 17, "along c": "over 50"}, "hole_density_of_states_mass_mₑ": 6.4, "effective_density_of_valence_states_at_300_K_per_cm3": 4e+20, "valence_top_at": "zone-boundary point k = (0.5, 0, 0)", "distance_to_the_next_valence_band_of_its_spin_eV": 0.08, "distance_to_the_valence_top_of_the_other_spin_eV": 0.08}, "ground_state": {"method": "r²SCAN+U", "program": "dft", "energy_above_hull_meV_per_atom": 27, "magnetic_order": "ferrimagnetic"}, "notes_on_the_results": {"notes": ["Electrons, whose edge lies at Γ: 1.96 mₑ at 5° from b, 7.06 at 5° from the normal to the bc plane and 22000 along c, with a harmonic mean of 4.60. Their density-of-states mass, that of one band with both spins which would hold as many carriers as all their valleys do, is 3.01 mₑ. At the edge's own wavevector, the next band of its spin lies 0.35 eV higher. Among the states within 0.1 eV of the edge, that vertical distance falls to about 0.16 eV. The other spin's edge lies about 0.08 eV higher.", "Holes, whose edge lies at the zone-boundary point k = (0.5, 0, 0): 5.19 mₑ at 10° from the normal to the bc plane, 17.1 at 10° from b and 1400 along c, with a harmonic mean of 11.9. Their density-of-states mass, that of one band with both spins which would hold as many carriers as all their valleys do, is 6.39 mₑ. At the edge's own wavevector, the next band of its spin lies 0.19 eV lower. Among the states within 0.1 eV of the edge, that vertical distance falls to about 0.08 eV. The other spin's edge lies about 0.08 eV lower.", "The gap of these bands, 0.92 eV, is well under HSE06's, 2.25, but HSE06 can overstate the gaps of such compounds, so either may be the nearer.", "The remaining notes are on the crystal's structure and ground state.", "The crystal's relaxation began in space group P3m1 with 42 atoms in the primitive cell, and didn't keep that symmetry.", "The crystal lies 27 meV per atom above another structure of this formula, one from the Materials Project in space group I4_1/a."], "on_the_method": {"known_error": "We have no test on magnets or on bands as narrow as its electrons' and holes', whose masses depend strongly on the functional and the U, and whose real carriers often hop as small polarons."}}, "run_times": {"this_property": ["r²SCAN+U single point with band energies, 4 runs (42 atoms, 128 k-points, spin-polarised): from 3.3 min (bands at 71 k-points) to 8.6 min (bands at 320 k-points) on 16 vCPUs (AMD EPYC), summing to 28 min.", "BoltzTraP2, band interpolation and Boltzmann transport (42 atoms, 21 bands, 334 irreducible k-points): 5 s on 4 vCPUs (AMD EPYC).", "Together these used 7.4 vCPU-hours."]}}